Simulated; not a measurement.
{"formula": "BiSiTe3", "space_group": "P-31m", "property": "point defect", "of": {"defect": "N on Te's site"}, "method": {"name": "r²SCAN+rVV10 supercell at one k-point, searched from several starting structures in PBEsol, corrected for its size, and set against HSE06's band edges", "program": "VASP 6.6.1, with our DFT code for the band edges and the permittivity, and pydefect 0.10.1 for the correction", "known_error": "Twenty-four acceptors' levels were 0.26 eV from measured ones on average, and mostly too deep; formation energies were 0.5 eV off for Schottky and Frenkel pairs, nearly all in halides, and a like calculation of neutral oxygen vacancies was 0.8 eV off."}, "notes": ["Charges from +3 to −1 were calculated, in a supercell of 50 atoms whose images lie 10.3 Å apart. There, at one mean-value k-point, away from Γ, VASP relaxed 15 defect structures with PBEsol, and then, with r²SCAN+rVV10, the best at each charge that the defect held. A relaxation stops, often at its first step in the second functional, once it is predicted to gain under 4 meV more in the first or 8 meV in the second, and that gain is counted. One that runs out of steps may have up to 50 meV left. The size correction (after Kumagai and Oba) uses a static permittivity of 10 to 34 by axis.", "N₂ is taken as no richer than at 1000 K and 1 bar, and all else is at 0 K.", "Only the nearest neighbours are listed, so longer bonds may be left out.", "The remaining notes are on the crystal's structure and ground state.", "The ground state's two gaps alone don't show whether spin–orbit coupling has inverted the bands.", "Without spin–orbit coupling, the gap in r²SCAN+rVV10 of a compound of Pb, Bi or Po can be far wider than the real one, as it is in PbTe and Bi₂Te₃.", "With spin–orbit coupling a gap in r²SCAN+rVV10 is usually too narrow, unless the bands are inverted, so it needn't be nearer the real one than the gap without."], "caution": "Some of these results are doubtful; see the notes after them.", "structure": {"cell": {"a": 7.294, "c": 7.306}, "sites": [["Bi", "2c", "1/3", "2/3", 0], ["Si", "2e", 0, 0, 0.1584], ["Te", "6k", 0.3265, 0, 0.2725]], "relaxed_in": "r²SCAN+rVV10", "starting_structure": "a calculated one, made by putting other elements into a structure from the Materials Project or the Crystallography Open Database and relaxing it with the learned potential PET-OMat"}, "values": {"host_band_gap_eV": 1.18, "stable_charges": [0, -1], "transition_levels": [{"charges": "0/-1", "above_valence_band_eV": 0.02, "below_conduction_band_eV": 1.16, "kind": "shallow acceptor"}], "formation_energy_with_fermi_level_at_valence_band_top_eV": {"0": 3.7, "-1": 3.72}, "formation_energy_with_fermi_level_in_mid_gap_eV": 3.13, "growth_for_these_energies": {"favours_the_defect": "most", "chemical_potentials_from_elements_at_0_K_eV": {"N": -2.03, "Te": 0.0}, "in_equilibrium_with": ["elemental Te", "solid Bi₂Te₃ from the Materials Project", "solid Si₃N₄ from the Materials Project"]}}, "ground_state": {"method": "r²SCAN+rVV10", "program": "our DFT code", "energy_above_hull_meV_per_atom": 0, "magnetic_order": "none"}, "notes_on_the_results": {"notes": ["Aligned by the mean electrostatic potential, HSE06's valence-band top lies 0.16 eV below r²SCAN+rVV10's, and its conduction-band bottom 0.08 eV above r²SCAN+rVV10's, whose gap is 0.94 eV with the supercell's settings. These values leave out spin–orbit coupling, which narrows the ground state's gap by 0.71 eV. Unless it is said below, a deep level stays put while those edges move, so its depth changes by that edge's shift.", "The level (0/−1) is shallow: no deeper state of its hole was found by a search that began in PBEsol, and a hydrogen-like model with a calculated band mass of 0.69 free-electron masses binds it by roughly 0.018 eV.", "At a charge of −1, it has 1 Si at 1.71 Å, where Te had 1 Si at 2.52 Å, and lies 1.1 Å off the site.", "With the Fermi level at the valence-band top, the formation energy is 5.87 eV at a charge of +3, 5.15 eV at +2 and 4.99 eV at +1. By these runs those charges are never stable, and in a larger cell the defect may not keep them."]}, "run_times": {"this_property": ["Our DFT code, r²SCAN single point, 2 runs (10 atoms): 8 s (4×4×4 k-mesh) and 16 s (5×5×5 k-mesh) on 4 vCPUs (Intel Xeon).", "Our DFT code, r²SCAN single point with band energies, 3 runs (10 atoms, 4×4×4 k-mesh): from 8 s (bands at 10 k-points) to 12 s (bands at 34 k-points) on 4 vCPUs, summing to 29 s.", "Our DFT code, HSE06 single point with band energies (10 atoms, 4×4×4 k-mesh, bands at 2 k-points): 2.0 min on 16 vCPUs (Intel Xeon).", "Our DFT code, r²SCAN DFPT Γ-point phonons, permittivity and Born charges with their ground state (10 atoms, 81 k-points, 375-point k-mesh for the density and further k-points of its own for the field's response): 5.4 min on 4 vCPUs (AMD EPYC).", "pydefect, finite-size charge corrections, 16 runs: 2 to 3 s each on 4 vCPUs, summing to 43 s.", "Its runs, timed or not, include those on the perfect crystal, and any on an element, but not those behind its hull of competing phases."]}}